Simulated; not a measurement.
{"step": "Al(CH3)2Cl* → Al(CH3)2* + Cl*", "covered_by": "Ta*, 25 in the cell, or 17.9 a nm²", "face": "Al₃Ta(110)", "about": "Part of a network of reactions for the thermal atomic layer deposition of Al3Ta on itself. The slab was cut from the crystal at rev-vdW-DF2's lattice (a = 3.846, c = 8.550 Å), and is 8.1 Å thick, with its lowest 57% of atoms held and Al outermost. In rev-vdW-DF2 it had the lowest surface energy of 23 endings of 9 low-index faces that aren't polar, each in its smallest cell, at chemical potentials midway between those of the film's equilibria with its two neighbouring solids. In rev-vdW-DF2's tests of this slab with Cl, CO and an adatom, a finer k-mesh than the energies' moved an energy of adsorption by up to 0.01 eV (0.7%), a wider cell (where the site was the same) by 0.01 eV (0.6%), and more held layers by 0.04 eV (2.3%), where the percentages are of those energies' mean size.", "method": "Plane-wave PAW DFT in our DFT code. rev-vdW-DF2 made the structures and vibrations, from starts that learned potentials proposed, and r²SCAN+rVV10, optB88-vdW and RPBE are single points on those structures. optB88-vdW is close kin to rev-vdW-DF2, so their agreement shows little. RPBE has no dispersion, so it binds large fragments too weakly, to the slab and to each other. A star marks what is adsorbed. Energies are electronic, with no zero-point energy unless they say so. PET-MAD ran with D3 dispersion. The slab is Al66Ta18, with its lowest 48 atoms held, in a cell of 1.40 nm² by 27.5 Å, with a dipole correction. Its k-mesh is 2×2 shifted for structures and 3×3 for energies, which are extrapolated from a Gaussian smearing of 0.2 eV. Each energy had a search for lower electronic states. rev-vdW-DF2's also tested for a magnet, and the other methods have spin only where it found one. In a bond or a structure the slab's atoms are marked (s) and the layer's (l), and z is from the slab's highest atom under the layer alone. Atoms count as bonded within 1.22 times the sum of their covalent radii plus 0.1 Å, and hollows of different stacking aren't told apart. Wavenumbers are with the slab held still, so by the reduced mass the stretch of a bond to one of its atoms is too low, by up to about half where that atom is much the lighter. The layer is held still too, so the stretch of a heavy atom's bond to one of its light atoms can be several times too low. The layer serves as the surface. Its atoms stay near their places in the lowest arrangement found in which all touch the slab, and none of the slab's moves by over about 1.8 Å. Each energy is taken against that layer alone. Whatever the equation names is added to the whole layer. Whether such a layer would form, or last at a process's temperature, isn't tested here. Each reactant and product is at its lowest found, in a cell of its own with the whole layer.", "the_layer_alone_in_rev-vdW-DF2": {"copies_by_their_bonds": {"Ta to 1 Al": 11, "Ta to 4 Al and 1 Ta": 6, "Ta to 5 Al": 6, "Ta to 2 Al": 2}, "contacts_of_bonding_length_between_copies": {"Ta–Ta": 77}, "it_rebuilds_the_face": "It moves atoms of the slab by up to about 1.1 Å."}, "search": "The learned potential PET-MAD began 18 scans and 40 guesses with the bonds half made, and refined the lowest. DFT tried 4 of its lowest paths, and a lower one may exist. Moves between sites are taken to be faster than the step.", "known_errors": ["Against 15 barriers of small molecules on Ru, Rh, Ir and NiAl, derived from measurements (three are those of functionals that match molecular beams, one of them RPBE), the mean absolute error was 0.41 eV (46% of the mean size) in rev-vdW-DF2, 0.50 (55%) in r²SCAN+rVV10, 0.35 (39%) in optB88-vdW and 0.16 (18%) in RPBE. On average rev-vdW-DF2 put the 7 from the gas 0.56 eV (77%) too low, the 5 splittings on the surface 0.29 eV (31%) too low and the 3 recombinations 0.28 eV (22%) too high. In rev-vdW-DF2, 29 differences between them of over 0.2 eV (0.87 on average) were 58% off, and 86% had the right sign. So rev-vdW-DF2 missed our pass mark (0.2 eV and 25%, with differences under 50% off and 85% right in sign). RPBE met it. Trends between faces are barely tested. No measured case had a halogen, a precursor or a large ligand, or was on Mo or a silicide.", "In all 26 whole reactions that were checked against tabulated enthalpies (of metal halides, carbonyls and RuO₄), all four methods put the way from the gaseous precursor to the film too far uphill, by a mean 1.6 to 1.9 eV a molecule (47% to 57% of the mean size). Their spread doesn't show this error, and how it's shared among the steps is unknown.", "That check is of clean faces. Among spectators only two values were checked, water's binding among O on Ru and CO's barrier to burning among O on Rh (with 0.44 of a layer, against the measured 0.5), and the mean absolute error was 0.18 eV (20% of the mean size) in rev-vdW-DF2, 0.33 (37%) in r²SCAN+rVV10, 0.18 (21%) in optB88-vdW and 0.27 (30%) in RPBE. These are too few for a pass.", "A lower arrangement may exist. A fragment that is no step's reactant has seldom had such a start.", "Of 161 random states and tops on covered faces, a search twice as long from another seed found one lower by over 0.1 eV for 29 (18%), by 1.12 eV at most, and only a higher one for 25. It found one for 1 of the 2 that had none.", "In 14 random cases with no spin in the narrower cells, VASP's r²SCAN+rVV10 gave the saddles' heights over their two ends within 0.008 eV of this program's on average (1.0% of their mean size), and 0.04 eV at worst."], "outcome": "In DFT a rough band between a minimum of the reactants and one of the products showed no saddle above both, so the top is the highest minimum on it.", "top_above_the_reactants_eV": {"covered": {"rev-vdW-DF2": 0.24, "r²SCAN+rVV10": 0.31, "optB88-vdW": 0.25, "RPBE": 0.29, "range": "0.07 eV, 26% of their mean size (0.07 eV without RPBE)"}, "clean": {"r²SCAN+rVV10": 0.62, "optB88-vdW": 0.59, "RPBE": 0.52}}, "top_above_the_free_molecule_eV": {"covered": {"rev-vdW-DF2": -3.29, "r²SCAN+rVV10": -3.89, "optB88-vdW": -3.15, "RPBE": -2.01, "range": "1.88 eV, 61% of their mean size (0.74 eV without RPBE)", "signs": "agree"}, "clean": {"r²SCAN+rVV10": -1.07, "optB88-vdW": -0.89, "RPBE": -0.11}}, "rise_of_the_top_from_the_clean_face_eV": {"r²SCAN+rVV10": -2.81, "optB88-vdW": -2.26, "RPBE": -1.9, "signs": "agree"}, "rates": {"about": "By transition-state theory, at kT/h over the highest in free energy of the top and the two sides, with no tunnelling, diffusion or count of equivalent paths. Where two fragments meet, a constant is per site, and is to be multiplied by both coverages. The adsorbate's atoms vibrate harmonically on a rigid slab, with imaginary modes and those under 50 cm⁻¹ raised to that, which understates the entropy of what is loosely bound. They leave out the layer's own vibrations and the entropy of its arrangements. The products apart have no energy here, so no rise to them is counted.", "°C": [200, 300, 400], "forward": {"rev-vdW-DF2_zero_point_change_to_the_top_eV": -0.02, "rev-vdW-DF2_prefactor_over_the_top_at_300_°C_per_s": "1.8e+13", "log10_rate_constant_per_s": {"rev-vdW-DF2": [10.8, 11.3, 11.7], "r²SCAN+rVV10": [10.1, 10.7, 11.2], "optB88-vdW": [10.6, 11.2, 11.6], "RPBE": [10.2, 10.8, 11.3], "range": [0.7, 0.6, 0.5], "range_without_RPBE": [0.7, 0.6, 0.5]}}, "from_the_gas": {"about": "Of an ideal gas that is trapped at every collision, and then either leaves or takes this step, on 15 sites a nm².", "collisions_per_site_and_s_at_10_Pa": [8400.0, 7600.0, 7000.0], "log10_chance_per_collision": {"rev-vdW-DF2": [0.0, 0.0, 0.0], "r²SCAN+rVV10": [0.0, 0.0, 0.0], "optB88-vdW": [0.0, 0.0, 0.0], "RPBE": [0.0, 0.0, 0.0], "range": [0.0, 0.0, 0.0], "range_without_RPBE": [0.0, 0.0, 0.0]}}}, "in_rev-vdW-DF2": {"apart": {"Al(CH3)2Cl*": "Al to 5 Ta; C to 1 Ta (×2); H to 1 Ta (×2); Cl to 2 Ta", "Al(CH3)2*": "Al to 6 Ta; C to 2 Ta (×2); H to 1 Ta (×2)"}, "along_the_path": {"before": {"eV_against_the_top_on_the_structures_mesh": 0.0, "parting_Al1–Cl10_Å": 2.5, "bonded": "Al to 5 Ta; C to 1 Ta; H to 1 Ta; C to 2 Ta; Cl to 2 Ta"}, "top": {"eV_against_the_top_on_the_structures_mesh": 0.0, "parting_Al1–Cl10_Å": 2.5, "bonded": "Al to 5 Ta; C to 1 Ta; H to 1 Ta; C to 2 Ta; Cl to 2 Ta"}, "after": {"eV_against_the_top_on_the_structures_mesh": -0.38, "parting_Al1–Cl10_Å": 4.03, "bonded": "Al to 6 Ta; C to 1 Ta; H to 1 Ta (×2); C to 2 Ta; Cl to 3 Ta"}}, "at_the_top": {"bonds_to_the_slab_Å": {"Al1–Ta(l)": [2.69, 2.75, 2.91, 2.98, 3.0], "C2–Ta(l)": [2.51], "H4–Ta(l)": [2.19], "C6–Ta(l)": [2.49, 2.57], "Cl10–Ta(l)": [2.66, 2.83]}, "own_bonds_Å": {"Al1–C2": 2.09, "Al1–C6": 2.21, "Al1–Cl10": 2.5}, "bader_charge_e": -0.93, "bader_charges_e": {"Al1": 1.32, "C2": -0.72, "C6": -0.77, "Cl10": -0.78}, "work_function_eV": {"the_layer_alone": 4.11, "with_it": 3.83}, "wavenumbers_cm-1": "65 71 98 125 153 173 196 196 230 246 276 325 358 483 515 557 617 671 1230 1244 1296 1312 1385 1422 2704 2721 2787 2906 2940 3003", "structure_Å": "Al1 0.00 0.00 3.08; C2 -1.21 -1.19 4.31; H3 -0.52 -1.42 5.14; H4 -1.70 -2.18 4.13; H5 -2.02 -0.55 4.69; C6 -0.02 1.99 4.04; H7 -0.03 1.36 4.95; H8 -0.88 2.68 4.21; H9 0.91 2.60 4.21; Cl10 2.04 -0.74 4.32; Ta(l) -1.30 2.34 1.93; Ta(l) 1.41 2.40 1.95; Ta(l) 1.81 -1.99 1.79; Ta(l) 0.03 0.15 0.40; Ta(l) -1.47 -2.03 1.96; Ta(l) 4.07 -0.63 2.60"}}, "notes": ["On the clean face, the saddle's mode hardly changes the reacting Al–Cl distance, so it's mainly another motion, such as a turn, a slide or an approach to the slab."], "doubts": ["Some of these results are doubtful; see the notes after them."], "notes_on_the_results": {"doubts": ["In rev-vdW-DF2 4 of 6 starts of Al(CH3)2Cl* didn't stay as they were. The lowest of those became Al(CH3)* + CH3* + Cl*, 0.62 eV below the given state, which may be short-lived.", "On PET-MAD 69 of 112 starts of Al(CH3)2Cl* broke up, so it may split as it lands. Its state is only the lowest that stayed whole."]}, "run_times": ["a search for a fragment's layers with the learned potential PET-MAD (114 atoms): 4,065 s on 16 vCPUs (AMD EPYC).", "anneals by molecular dynamics, and relaxations with a learned potential, and not DFT (109 atoms): 120 s on one shared H100.", "relaxations with a learned potential, and not DFT (109 atoms): 1 s on one shared H100.", "rev-vdW-DF2 relaxation of a slab in our DFT code (109 atoms): 478 s on 16 vCPUs (AMD EPYC).", "rev-vdW-DF2 single point on a slab in our DFT code, with a search for lower electronic states, 4 runs (109 to 119 atoms): 120 to 1,640 s each on 16 vCPUs (AMD EPYC, Intel Xeon).", "a search for a fragment's poses with the learned potential PET-MAD (119 atoms): 1,371 s on 16 vCPUs (AMD EPYC).", "a search for a step's saddles with the learned potential PET-MAD (119 atoms): 2,491 s on 16 vCPUs (Intel Xeon).", "rev-vdW-DF2 search for a saddle and its ends in our DFT code, with the learned potential PET-MAD choosing the steps (119 atoms): 5,341 s on 16 vCPUs (Intel Xeon).", "r²SCAN+rVV10 single point on a slab in our DFT code, with a search for lower electronic states, 2 runs (109 to 119 atoms): 425 to 447 s each on 16 vCPUs (AMD EPYC, Intel Xeon).", "optB88-vdW single point on a slab in our DFT code, with a search for lower electronic states, 2 runs (109 to 119 atoms): 115 to 207 s each on 16 vCPUs (AMD EPYC, Intel Xeon).", "RPBE single point on a slab in our DFT code, with a search for lower electronic states, 2 runs (109 to 119 atoms): 157 to 281 s each on 16 vCPUs (Intel Xeon).", "rev-vdW-DF2 force constants of an adsorbate by finite differences in our DFT code, 2 runs (119 atoms): 764 to 1,290 s each on 16 vCPUs (AMD EPYC, Intel Xeon)."]}